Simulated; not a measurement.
{"formula": "InGa2Sb3", "space_group": "Cc", "property": "Raman spectrum", "method": {"name": "harmonic modes at Γ, from force constants by displacements in r²SCAN+rVV10, and Born charges and Raman tensors by perturbation theory in r²SCAN, with Placzek's formula for a powder's areas at 532 nm and 300 K, off resonance", "program": "The DFT code, with our own scripts for the modes, their symmetries and their areas", "known_error": "In our tests on 40 insulators, half of 110 measured Raman lines were met within 1.4%, and nine in ten within 7%."}, "notes": ["Strongest means of largest area. Widths aren't calculated, and a narrow line may stand taller.", "Only a few kinds of bond are examined in naming a mode's motion, so it may also stretch others.", "Stability away from Γ wasn't calculated.", "The values leave out spin–orbit coupling.", "The remaining notes are on the crystal's structure and ground state.", "The ground state's two gaps alone don't show whether spin–orbit coupling has inverted the bands.", "With spin–orbit coupling a gap in r²SCAN+rVV10 is usually too narrow, unless the bands are inverted, so it needn't be nearer the real one than the gap without."], "caution": "Some of these results are doubtful; see the notes after them.", "values": {"lines_allowed_by_symmetry": 33, "strongest_line_cm-1": null, "strongest_line_percent_of_area": null, "strongest_line_efficiency_1e-9_per_cm_per_sr": null, "total_efficiency_1e-9_per_cm_per_sr": null, "lines": [{"frequency_cm-1": 39, "symmetry": "A′", "area_percent_of_strongest": null, "kinetic_energy_and_motion": "Sb 55%, In 26%, Ga 19%"}, {"frequency_cm-1": 39, "symmetry": "A″", "area_percent_of_strongest": null, "kinetic_energy_and_motion": "Sb 54%, In 28%, Ga 18%"}, {"frequency_cm-1": 49, "symmetry": "A″", "area_percent_of_strongest": null, "kinetic_energy_and_motion": "Sb 51%, In 32%, Ga 17%"}, {"frequency_cm-1": 53, "symmetry": "A′", "area_percent_of_strongest": null, "kinetic_energy_and_motion": "Sb 55%, Ga 26%, In 19%"}, {"frequency_cm-1": 60, "symmetry": "A′", "area_percent_of_strongest": null, "kinetic_energy_and_motion": "Sb 51%, Ga 25%, In 24%"}, {"frequency_cm-1": 63, "symmetry": "A″", "area_percent_of_strongest": null, "kinetic_energy_and_motion": "Sb 54%, Ga 32%"}, {"frequency_cm-1": 73, "symmetry": "A″", "area_percent_of_strongest": null, "kinetic_energy_and_motion": "Sb 50%, Ga 26%, In 24%"}, {"frequency_cm-1": 74, "symmetry": "A′", "area_percent_of_strongest": null, "kinetic_energy_and_motion": "Sb 52%, Ga 27%, In 21%"}, {"frequency_cm-1": 78, "symmetry": "A′", "area_percent_of_strongest": null, "kinetic_energy_and_motion": "Sb 53%, Ga 34%"}, {"frequency_cm-1": 80, "symmetry": "A″", "area_percent_of_strongest": null, "kinetic_energy_and_motion": "Sb 53%, Ga 35%"}, {"frequency_cm-1": 132, "symmetry": "A′", "area_percent_of_strongest": null, "kinetic_energy_and_motion": "Sb 82%"}, {"frequency_cm-1": 134, "symmetry": "A″", "area_percent_of_strongest": null, "kinetic_energy_and_motion": "Sb 91%"}, {"frequency_cm-1": 136, "symmetry": "A″", "area_percent_of_strongest": null, "kinetic_energy_and_motion": "Sb 85%"}, {"frequency_cm-1": 139, "symmetry": "A′", "area_percent_of_strongest": null, "kinetic_energy_and_motion": "Sb 86%"}, {"frequency_cm-1": 147, "symmetry": "A″", "area_percent_of_strongest": null, "kinetic_energy_and_motion": "Sb 74%, In 16%"}, {"frequency_cm-1": 163, "symmetry": "A′", "area_percent_of_strongest": null, "kinetic_energy_and_motion": "In 47%, Sb 29%, Ga 24%; stretches In–Sb"}, {"frequency_cm-1": 163, "symmetry": "A″", "area_percent_of_strongest": null, "kinetic_energy_and_motion": "In 42%, Sb 33%, Ga 25%; stretches In–Sb"}, {"frequency_cm-1": 168, "symmetry": "A″", "area_percent_of_strongest": null, "kinetic_energy_and_motion": "In 39%, Ga 31%, Sb 30%; stretches In–Sb"}, {"frequency_cm-1": 168, "symmetry": "A′", "area_percent_of_strongest": null, "kinetic_energy_and_motion": "In 39%, Sb 35%, Ga 26%; stretches In–Sb"}, {"frequency_cm-1": 178, "symmetry": "A″", "area_percent_of_strongest": null, "kinetic_energy_and_motion": "In 48%, Sb 44%; stretches In–Sb"}, {"frequency_cm-1": 182, "symmetry": "A′", "area_percent_of_strongest": null, "kinetic_energy_and_motion": "Sb 54%, In 45%; stretches In–Sb"}, {"frequency_cm-1": 195, "symmetry": "A″", "area_percent_of_strongest": null, "kinetic_energy_and_motion": "Ga 51%, Sb 38%; stretches Ga–Sb"}, {"frequency_cm-1": 196, "symmetry": "A″", "area_percent_of_strongest": null, "kinetic_energy_and_motion": "Ga 74%, Sb 23%; stretches Ga–Sb"}, {"frequency_cm-1": 200, "symmetry": "A′", "area_percent_of_strongest": null, "kinetic_energy_and_motion": "Ga 53%, Sb 39%; stretches Ga–Sb"}, {"frequency_cm-1": 202, "symmetry": "A′", "area_percent_of_strongest": null, "kinetic_energy_and_motion": "Ga 58%, Sb 39%; stretches Ga–Sb"}, {"frequency_cm-1": 204, "symmetry": "A″", "area_percent_of_strongest": null, "kinetic_energy_and_motion": "Ga 53%, Sb 42%; stretches Ga–Sb"}, {"frequency_cm-1": 207, "symmetry": "A″", "area_percent_of_strongest": null, "kinetic_energy_and_motion": "Ga 58%, Sb 42%; stretches Ga–Sb"}, {"frequency_cm-1": 208, "symmetry": "A′", "area_percent_of_strongest": null, "kinetic_energy_and_motion": "Ga 59%, Sb 38%; stretches Ga–Sb"}, {"frequency_cm-1": 214, "symmetry": "A′", "area_percent_of_strongest": null, "kinetic_energy_and_motion": "Ga 61%, Sb 39%; stretches Ga–Sb"}, {"frequency_cm-1": 215, "symmetry": "A″", "area_percent_of_strongest": null, "kinetic_energy_and_motion": "Ga 62%, Sb 37%; stretches Ga–Sb"}, {"frequency_cm-1": 216, "symmetry": "A′", "area_percent_of_strongest": null, "kinetic_energy_and_motion": "Ga 61%, Sb 38%; stretches Ga–Sb"}, {"frequency_cm-1": 220, "symmetry": "A″", "area_percent_of_strongest": null, "kinetic_energy_and_motion": "Ga 60%, Sb 39%; stretches Ga–Sb"}, {"frequency_cm-1": 220, "symmetry": "A′", "area_percent_of_strongest": null, "kinetic_energy_and_motion": "Ga 60%, Sb 40%; stretches Ga–Sb"}], "optical_modes_by_where_symmetry_allows_them": {"Raman and infrared": "16A′ + 17A″"}, "mean_electronic_permittivity": 15.69}, "structure": {"cell": {"a": 7.64, "b": 13.249, "c": 7.629, "beta": 109.3}, "sites": [["In", "4a", 0, 0.0855, 0], ["Ga", "4a", 0.0002, 0.4168, -0.0002], ["Ga", "4a", 0.4995, 0.246, 0.9993], ["Sb", "4a", 0.3652, 0.4079, 0.1119], ["Sb", "4a", 0.3684, 0.2412, 0.6294], ["Sb", "4a", 0.3898, 0.0817, 0.1312]], "relaxed_in": "r²SCAN+rVV10", "starting_structure": "a calculated one from the Alexandria database"}, "ground_state": {"method": "r²SCAN+rVV10", "program": "dft", "energy_above_hull_meV_per_atom": 7, "magnetic_order": "none"}, "notes_on_the_results": {"notes": ["In r²SCAN+rVV10 the least direct gap is only 0.32 eV, under our limit of 0.7 eV, below which a response of third order depends strongly on the gap, and may not be converged. So the lines' areas are unsettled, and nothing that rests on them counts as a value.", "Its lines under 50 cm⁻¹ aren't counted among the strongest, in the shares or in the efficiencies. They lie close to the laser's own line, and their areas go nearly as the inverse square of an unsure frequency. As calculated, and in percent of the strongest line above 50 cm⁻¹, those areas are under 1 at 39, under 1 at 39 and under 1 at 49 cm⁻¹.", "By the unsettled areas, the line of largest area above 50 cm⁻¹, at 220 cm⁻¹ and of symmetry A′, has an efficiency of 16977 × 10⁻⁹ per cm and steradian, and 18% of the area of all the transverse lines above 50 cm⁻¹. Together, they have 93403 × 10⁻⁹ per cm and steradian.", "The line at 220 cm⁻¹ is 100% as strong as the strongest, so a small error could make them change places.", "A spectrum might not resolve the strongest and the line at 219.8 cm⁻¹. As one line, they would have an efficiency of 33906 × 10⁻⁹ per cm and steradian, but only vibrations that symmetry makes equal count as one line here.", "In the vibration at 220 cm⁻¹, with the largest move of an atom taken as 0.1 Å, the first-order changes of length include −0.11 to +0.11 Å for Ga–Sb (2.64 to 2.67 Å long, and changing most at 2.64).", "For the three strongest lines above 50 cm⁻¹ by the unsettled areas, the sites with at least 15% of the kinetic energy are: Ga1 (38%), Ga2 (22%) and Sb1 (18%) in the A′ line at 220 cm⁻¹; Ga1 (31%), Ga2 (29%), Sb3 (22%) and Sb1 (17%) in the A″ line at 220 cm⁻¹; Ga2 (35%), Ga1 (26%) and Sb3 (18%) in the A′ line at 216 cm⁻¹. An element's sites are numbered in the structure's order.", "With a least direct gap of only 0.32 eV in r²SCAN+rVV10, the Raman strengths are rough, and in our test a gap of 1.2 eV gave ZnO the wrong strongest line. They grow fast as a gap narrows, so any error in the gap shows in them, and a laser of 2.33 eV that is near the real gap, or above it, gives other strengths, by resonance.", "Polar modes are given at their transverse frequencies, with only the Raman area that is scattered within about 15 cm⁻¹ of those. Their longitudinal and oblique waves scatter at other frequencies, up to 226 cm⁻¹, and are left out of the lines, the total and the shares.", "The remaining notes are on the crystal's structure and ground state.", "In r²SCAN+rVV10, a gap as narrow as this crystal's is often half the real one, or less."]}, "run_times": {"this_property": ["r²SCAN+rVV10 finite-difference Γ-point phonons with their ground state (12 atoms, 5×5×5 k-mesh): 7.5 min on 16 vCPUs (AMD EPYC).", "r²SCAN DFPT permittivity and Born charges with their ground state (12 atoms, 5×5×5 k-mesh, further k-points of its own for the field's response): 4.3 min on 16 vCPUs (AMD EPYC).", "r²SCAN DFPT Raman tensors and χ⁽²⁾ with their ground state (12 atoms, 3×3×3 k-mesh, 8×8×8 k-mesh for the density and further k-points of its own for the field's response): 2.2 h on 16 vCPUs (AMD EPYC).", "Together these used 38 vCPU-hours."]}}